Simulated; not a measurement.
{"formula": "NaZrS2", "space_group": "R-3m", "property": "relaxed structure and formation energy", "method": {"name": "r²SCAN", "program": "dft", "known_error": "On compounds other than oxides and halides in our tests, it missed measured formation enthalpies by 0.06 eV per atom and volumes by 1.6% on average. Its competing phases and elements may have used one too. Put on one zero, their energies agreed within 0.13 meV per atom in nine of ten, but about one magnetic run in fifty ended in another state."}, "notes": ["A learned potential took the relaxation's first steps, and DFT finished it. No distortion of lower symmetry was looked for, except any that an order of spins or orbitals brings, so the crystal may be unstable against one.", "The hull is built from a list of measured and predicted phases of these elements, in the same method. Most of those were relaxed by a learned potential and then loosely by DFT, which in a few left the potential's cell as it was.", "In our tests the cohesive energies of 22 transition metals missed by 0.4 eV per atom on average, and a compound carries its elements' errors in proportion.", "The states at the Fermi level are averaged over about 0.1 eV.", "The formation energy is relative to bcc Na, ω-Zr (lower in r²SCAN than its usual form) and orthorhombic S₈."], "caution": "Some of these results are doubtful; see the notes after them.", "structure": {"cell": {"a": 3.676, "c": 20.308}, "sites": [["Na", "3a", 0, 0, 0], ["Zr", "3b", 0, 0, 0.5], ["S", "6c", 0, 0, 0.2421]], "relaxed_in": "r²SCAN", "before_relaxation": {"source": "a calculated one from the Materials Cloud three-dimensional crystals database, as copied in the data set Massive Atomic Diversity", "space_group": "R-3m", "cell": {"a": 3.622, "c": 20.393}, "sites": [["Na", "3a", 0, 0, 0], ["Zr", "3b", 0, 0, 0.5], ["S", "6c", 0, 0, 0.2418]]}}, "values": {"formation_energy_eV_per_atom": -1.744, "energy_above_hull_meV_per_atom": 9, "cohesive_energy_eV_per_atom": 4.91, "band_gap_eV": 0.0, "states_at_fermi_level_per_eV_per_atom": 0.37, "unenhanced_sommerfeld_coefficient_mJ_per_K2_per_mol_of_atoms": 0.88, "density_g_per_cm3": 3.74, "volume_Å3_per_atom": 19.8, "magnetic_order": "none", "dimensions_of_bonding": 3, "is_polar": false, "nearest_neighbours_Å": {"Zr–S": 2.62, "Na–S": 2.82}, "neighbours": {"Na": "6 S at 2.82 Å [NaS₆ octahedron, angles 81 to 99°]", "Zr": "6 S at 2.62 Å [ZrS₆ octahedron]", "S": "3 Zr at 2.62 Å and 3 Na at 2.82 Å"}, "shortest_distances_of_other_pairs_Å": {"Na–Na": 3.68, "Zr–Zr": 3.68, "Na–Zr": 3.99}, "lowest_mixture_of_other_formulas": [{"formula": "Na2ZrS3", "space_group": "C2/m", "share_of_atoms": 0.75, "formation_energy_eV_per_atom": -1.718, "structure_is_from": "the Materials Project"}, {"formula": "ZrS", "space_group": "P-6m2", "share_of_atoms": 0.25, "formation_energy_eV_per_atom": -1.859, "structure_is_by_analogy": true}], "energy_above_that_mixture_meV_per_atom": 9}, "notes_on_the_results": {"notes": ["Learned potentials relaxed some other structures of this formula and put them higher, and DFT didn't calculate them, so one may still be lower. The nearest is in space group R3m, and is estimated to lie about 25 meV per atom higher.", "The relaxed crystal is itself among the listed phases, one built by analogy with a form of KZrS₂.", "No lower state came from starting with parallel or opposed spins. The first, coarse run had moments, which died in the relaxation."]}, "run_times": {"relaxation_and_ground_state": ["r²SCAN single point, 8 runs: from 3 s (4 atoms, 108 k-points, spin-polarised) to 12 s (8 atoms, 200 k-points, spin-polarised, light settings) on 4 vCPUs (Intel Xeon), summing to 64 s.", "r²SCAN relaxation, 2 runs (4 atoms, 500 k-points, spin-polarised, 5 steps): 8 s each on 4 vCPUs (Intel Xeon).", "r²SCAN relaxation (4 atoms, 2,916 k-points, 5 steps): 30 s on 16 vCPUs (Intel Xeon).", "r²SCAN single point with band energies (4 atoms, 578 k-points, bands at 300 k-points): 10 s on 4 vCPUs (Intel Xeon).", "Together these used 14 vCPU-minutes."]}}